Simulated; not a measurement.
{"formula": "Ta3NbMoS10", "space_group": "R3m", "property": "a calculation that gave no result", "of": {"calculation": "small strains"}, "method": {"name": "small strains, for the crystal as relaxed in r²SCAN+rVV10", "program": "The DFT code for the ground state"}, "notes": ["The remaining notes are on the crystal's structure and ground state.", "r²SCAN+rVV10 can give a metal moments that are too large, or that the real one lacks, and can choose the wrong order."], "caution": "The crystal's structure or ground state is in some doubt; see the notes after the results.", "structure": {"cell": {"a": 3.298, "c": 92.079}, "sites": [["Ta", "3a", 0, 0, 0], ["Ta", "3a", 0, 0, 0.2009], ["Ta", "3a", 0, 0, 0.4004], ["Nb", "3a", 0, 0, 0.8006], ["Mo", "3a", 0, 0, 0.6003], ["S", "3a", 0, 0, 0.1168], ["S", "3a", 0, 0, 0.151], ["S", "3a", 0, 0, 0.3163], ["S", "3a", 0, 0, 0.3503], ["S", "3a", 0, 0, 0.5172], ["S", "3a", 0, 0, 0.5512], ["S", "3a", 0, 0, 0.7167], ["S", "3a", 0, 0, 0.7507], ["S", "3a", 0, 0, 0.9172], ["S", "3a", 0, 0, 0.9501]], "relaxed_in": "r²SCAN+rVV10", "starting_structure": "a calculated one, made by putting other elements into a structure from the Materials Project or the Crystallography Open Database and relaxing it with the learned potential PET-OMat"}, "ground_state": {"method": "r²SCAN+rVV10", "program": "dft", "energy_above_hull_meV_per_atom": 10, "magnetic_order": "antiferromagnetic"}, "notes_on_the_results": {"notes": ["A strained cell's calculation didn't finish.", "The remaining notes are on the crystal's structure and ground state.", "In its magnetic order, a distortion shifts atoms by up to 0.01 Å, which is averaged out in the structure that is given.", "The ground state's bands, in r²SCAN+rVV10, touch or overlap only slightly, and that functional can close a real gap."]}, "run_times": {"this_calculation": ["r²SCAN+rVV10 relaxation in a fixed cell for the elastic constants, out of memory (60 atoms, 784 k-points, spin-polarised): 57 s on 16 vCPUs (AMD EPYC)."]}}